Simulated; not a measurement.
{"formula": "Ge0.244Sn0.756", "space_group": "Fd-3m", "property": "random alloy", "of": {"alloy": "Ge1-xSnx", "x": 0.756}, "method": {"name": "r²SCAN on a special quasirandom cell of 90 atoms, at 0 K and without the entropy of mixing; the gap is HSE06's without spin–orbit coupling, self-consistent on one k-point, plus what a dense mesh adds in the end members, and with degenerate band edges averaged", "program": "The DFT code, and icet 4.0 for the arrangement", "known_error": "In our tests on 14 alloys of tetrahedral semiconductors, the gap (with spin–orbit coupling, where that was calculated) was on average 0.2 eV narrower than the measured one (mostly at low temperature); outside the nitrides the bowing was on average 0.1 eV off, and usually too small; and six alloys' interaction parameters lay on average 0.03 eV from those fitted to phase diagrams, usually above."}, "notes": ["Sn's gap counts as negative, since its bands are inverted.", "The distances are means over each shared site's 4 nearest atoms.", "Our list of phases has no other structure of this formula, so none was compared."], "values": {"band_gap_eV": 0, "band_gap_with_spin_orbit_eV": 0, "bowing_at_this_x_eV": 1.57, "end_members_gaps_in_this_structure_eV": {"Ge": 0.77, "Sn": -0.41}, "mixing_energy_meV_per_atom": 36.6, "interaction_parameter_eV_per_shared_site": 0.198, "formation_energy_eV_per_atom": 0.037, "density_g_per_cm3": 5.57, "volume_Å3_per_atom": 32.02, "volume_above_vegards_law_percent": 0.1, "mean_nearest_neighbour_distances_Å": {"Ge–Ge": 2.53, "Ge–Sn": 2.68, "Sn–Sn": 2.82}}, "structure": {"origin_choice": 2, "cell": {"a": 6.351}, "sites": [[{"Ge": 0.244, "Sn": 0.756}, "8a", 0.125, 0.125, 0.125]], "relaxed_in": "r²SCAN", "starting_structure": "one between the relaxed Ge and Sn, both begun in the structure of Ge, which is a measured one from the Crystallography Open Database"}, "ground_state": {"method": "r²SCAN", "program": "dft", "energy_above_hull_meV_per_atom": 37}, "notes_on_the_results": {"notes": ["The bands are inverted, the s-like level lying 0.41 eV below the p-like top.", "With the coupling the bands are inverted, the s-like level lying 0.59 eV below the p-like top.", "The structure is the supercell's average, in Ge's symmetry, and the atoms lie up to 0.26 Å from its sites. A learned potential took the relaxation's first steps, and DFT finished it.", "The formation energy is relative to grey Sn and diamond Ge."]}, "run_times": {"this_property": ["r²SCAN single point, 5 runs (2 atoms): from 1 s (9×9×9 k-mesh) to 9 s (360 k-points) on 4 vCPUs, summing to 22 s.", "r²SCAN relaxation, 3 runs (2 atoms): from 2 s (7×7×7 k-mesh, 4 steps) to 13 s (14×14×14 k-mesh, 2 steps) on 4 vCPUs, summing to 19 s.", "r²SCAN relaxation (90 atoms, 2×2×2 k-mesh, 4 steps): 12 min on 16 vCPUs (AMD EPYC).", "r²SCAN single point with band energies, 9 runs (2 atoms): from 1 s (9×9×9 k-mesh, bands at 9 k-points) to 4 s (45 k-points, bands at 3 k-points) on 4 vCPUs, summing to 26 s.", "r²SCAN single point with band energies (90 atoms, 1 k-point, bands at 1 k-point): 2.5 min on 16 vCPUs (AMD EPYC).", "The learned potential PET-MAD, relaxations of the shaken end members, with the choice of their supercell (90 atoms): 69 s on 4 vCPUs (AMD EPYC).", "HSE06 single point with band energies, 4 runs (2 atoms, bands at 3 k-points): from 14 s (45 k-points) to 18 s (6×6×6 k-mesh) on 16 vCPUs (AMD EPYC), summing to 64 s.", "icet and the learned potential PET-MAD, search for a special quasirandom structure, and its relaxation to start DFT from (90 atoms): 31 s on 4 vCPUs (Intel Xeon).", "r²SCAN+SOC single point with band energies, 2 runs (2 atoms, 45 k-points, bands at 3 k-points): 10 to 14 s each on 4 vCPUs (AMD EPYC).", "r²SCAN+SOC single point with band energies (90 atoms, 1 k-point, bands at 1 k-point): 29 min on 32 vCPUs (AMD EPYC).", "HSE06 single point with unfolded bands (90 atoms, 1 k-point, bands at 1 k-point): 24 min on 32 vCPUs (Intel Xeon).", "Together these used 33 vCPU-hours.", "Its runs, timed or not, include those on its pure end members."]}}